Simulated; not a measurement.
{"formula": "Y2MoO5", "space_group": "Pnma", "property": "vacancy", "of": {"defect": "O vacancy", "site": ["O", "4c", 0.0037, 0.25, 0.9309], "charge": 0}, "method": {"name": "r²SCAN+U (U = 2.7 eV on Mo) supercell, relaxed in a fixed cell", "program": "dft", "known_error": ""}, "notes": ["It is in a ferromagnetic supercell of 128 atoms that repeats every 11.7 Å.", "With a U, the energy of elemental O has a shift that is fitted to measured formation enthalpies.", "In the compound the chemical potential of O is at most its element's, and wherever it is lower, the vacancy costs less by as much.", "Only the neutral defect was calculated, though in a crystal with a gap a charged one may cost less.", "An element's sites are numbered in the order in which the structure lists them.", "The remaining notes are on the crystal's structure and ground state.", "The gap in r²SCAN+U may be too narrow, but a U on Mo or W can also open a gap in a crystal that is really a metal.", "r²SCAN+U can choose the wrong magnetic order, or give one to a crystal that really has none."], "caution": "The crystal's structure or ground state is in some doubt; see the notes after the results.", "values": {"formation_energy_with_its_atom_put_in_its_element_eV": 5.1, "element_as": "O₂'s fitted energy", "change_of_net_moment_muB": 2.0}, "structure": {"cell": {"a": 9.566, "b": 6.512, "c": 5.84}, "sites": [["Y", "8d", 0.1735, 0.001, 0.0286], ["Mo", "4c", 0.4994, 0.25, 0.9444], ["O", "4c", 0.0037, 0.25, 0.9309], ["O", "4c", 0.1832, 0.25, 0.3392], ["O", "4c", 0.2918, 0.25, 0.8188], ["O", "8d", 0.0901, 0.5306, 0.6562]], "relaxed_in": "r²SCAN+U (U = 2.7 eV on Mo)", "starting_structure": "a calculated one from the Alexandria database"}, "ground_state": {"method": "r²SCAN+U", "program": "dft", "energy_above_hull_meV_per_atom": 33, "magnetic_order": "ferromagnetic", "kind_of_order_is_decided_in_this_method": false}, "notes_on_the_results": {"notes": ["Of the sites that DFT relaxed, the cheapest is O1.", "Relaxing moves the nearest atoms: 1 Mo by 0.22 Å outwards; 4 Y by 0.10 Å outwards on average; 3 O by 0.15 to 0.48 Å inwards. The distances that shorten by 0.4 Å or more, to under 3.6 Å, are 1 O–Y from 3.13 to 2.66 Å and 1 O–O from 3.39 to 2.98 Å.", "The crystal's gap in r²SCAN+U is 2.01 eV, and the vacancy leaves no level deep in it, and no free electrons or holes. Its filled levels lie up to about 0.2 eV above the valence band, so any electrons that it frees lie there or lower.", "Taken as a simple anion's, the vacancy frees two electrons. A U can hold them on single atoms, so relaxations were started with them on chosen atoms, and with none chosen. In the lowest, they go mainly to 1 Mo at 2.2 Å and 1 Mo at 4.3 Å from the empty site. The moment within those atoms' spheres is 1.7 μB, against 1.2 in the crystal. Of the four starts, one ended in that state. The start on 1 Mo at 2.2 Å ended with them partly on 1 Mo at 2.2 Å, 0.40 eV higher, and with a net moment of 32.0 μB in the cell against the lowest's 34.0. The start on 1 Mo at 2.2 Å and 1 Mo at 3.6 Å ended with them on 1 Mo at 2.2 Å and 1 Mo at 3.6 Å, 0.13 eV higher. The start with none chosen ended with them partly on 1 Mo at 2.2 Å, 0.40 eV higher, and with a net moment of 32.0 μB in the cell against the lowest's 34.0. Other placements may be lower.", "A learned potential (PET-OMat) gave DFT its first guesses, and found no other low minimum by pushing the atoms around this vacancy. Also relaxed: O4, 0.07 eV higher (its largest move is O's 0.15 Å and its highest filled level lies about 0.6 eV above the valence band); O3, 0.83 eV higher (its largest move is O's 0.13 Å and its highest filled level lies about 0.6 eV above the valence band). A further site was relaxed only with that potential, which puts O2 higher, though it can misrank them.", "The remaining notes are on the crystal's structure and ground state.", "The magnetic order is undecided, since the lowest states are too close to rank with confidence.", "The gap depends on the order: in r²SCAN+U and on the same k-points, another state, with opposed spins and no net moment, has a gap that is 0.46 eV wider.", "A U works against bonds between atoms of Mo or W, and favours moments in their place. In this crystal, atoms of Mo or W have moments, and their polyhedra share edges or faces. Not all such neighbours really bond. But if these do, their moments, their couplings and the gap may be false, and a form with shorter bonds may be more stable. An oxide may also seem much more stable than it is: of 36 with such moments, the U lowered the energy above the hull in 28, and by over 100 meV per atom in 11."]}, "run_times": {"this_property": ["The learned potential PET-OMat, relaxations of a supercell with a vacancy (127 atoms, 4 defect positions): 85 s on 16 vCPUs (AMD EPYC).", "r²SCAN+U relaxation in a fixed cell, 11 runs (9 k-points, spin-polarised): from 3.4 min (127 atoms, 6 steps) to 12 min (127 atoms, 9 steps) on 16 vCPUs (AMD EPYC), summing to 65 min.", "r²SCAN+U single point, 2 runs (32 atoms, spin-polarised): 61 s (36 k-points) and 66 s (64 k-points) on 4 vCPUs (Intel Xeon).", "r²SCAN+U single point, 2 runs (127 atoms, 16 k-points, spin-polarised): 3.1 to 3.2 min each on 16 vCPUs (AMD EPYC).", "Together these used 19 vCPU-hours.", "Its runs, timed or not, include those on the perfect crystal, but not any shared ones behind its element's energy."]}}